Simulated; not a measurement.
{"formula": "VOF3", "space_group": "P2_1/c", "property": "lattice thermal conductivity", "of": {"temperature_K": 600}, "method": {"name": "the phonons' Boltzmann equation with three-phonon, four-phonon and isotope scattering, and wave-like tunnelling between branches, on forces from r²SCAN+rVV10", "program": "The DFT code, phono3py 4.13 and FourPhonon 1.3, with our own scripts for the force constants", "known_error": "In our tests near 300 K, some in PBEsol, crystals that were too anharmonic for this method or had imaginary modes came out at 0.3 to 4 times the measured value."}, "notes": ["An element's sites are numbered in the order in which the structure lists them.", "Wavevectors q are in the reciprocal axes of the conventional cell.", "The remaining notes are on the crystal's structure and ground state.", "In our tests on thirteen oxides of pentavalent V, the gap in r²SCAN was from 13% narrower than the measured one to 30% wider, and more often wider."], "caution": "Some of these results are doubtful; see the notes after them.", "values": {"conductivity_W_per_m_K": null}, "structure": {"cell": {"a": 5.483, "b": 4.991, "c": 9.255, "beta": 91.19}, "sites": [["V", "4e", 0.1746, 0.0836, 0.3758], ["O", "4e", 0.3029, 0.1664, 0.9406], ["F", "4e", 0.0478, 0.2066, 0.2102], ["F", "4e", 0.1537, 0.6365, 0.0458], ["F", "4e", 0.4105, 0.6105, 0.8146]], "relaxed_in": "r²SCAN+rVV10", "starting_structure": "a measured one from the Crystallography Open Database"}, "ground_state": {"method": "r²SCAN+rVV10", "program": "dft", "energy_above_hull_meV_per_atom": 0, "magnetic_order": "none"}, "notes_on_the_results": {"notes": ["The conductivity isn't settled, since the calculation gives its phonons a mean width of 13.5% of their frequencies, which is too wide for the method, whose limit is 8%. That width may be the method's error, since the crystal has stiff bonds, with phonons up to 1145 cm⁻¹, and where such bonds swing, as in a molecular ion, this method can overstate four-phonon scattering. Without four-phonon scattering, whose calculated rates are unsure once they are so high, the mean width would be 6.6%. The fitted force constants give no imaginary phonon.", "Much of the heat would pass by tunnelling between modes, which this method overestimates in a crystal of weakly bound layers, chains or molecules. The solution itself came to 0.79 W/(m K), as a mean over directions. That and the figures below may be far off, and count as no values. In our tests, crystals that were too anharmonic mostly came out at 0.4 to 0.9 times their measured conductivities, but CuI at 4 times. The force constants were fitted to the forces in 70 randomly displaced supercells, with Born charges found by perturbation theory with r²SCAN.", "By direction, the solution came to 0.67 W/(m K) along a, 0.79 along b and 0.92 along c. The lowest isn't settled, since much of it is tunnelling between modes, which this method overestimates across weakly bound layers or chains.", "The heat capacity is 2.99 MJ/(m³ K). In displacements as large as classical thermal motion's, the cubic forces are 23% of the harmonic ones. The strongest bonds set that figure, which says little of a loosely held atom. Over all the modes, most of which carry little heat, the phonons' widths are on average 13.5% of their frequencies, and would be 6.6% without four-phonon scattering. Four-phonon collisions make 38% of the scattering of those that carry the heat.", "Half of the heat is carried by phonons below 43 cm⁻¹, and nine tenths below 524, in a spectrum that reaches 1145 and whose widest gap runs from 796 to 1112. Half is carried by free paths of over 2.4 nm, in modes that hold 0.94% of the heat capacity. Half is carried by phonons that are faster than 2.0 km/s, and half by those that live longer than 1.1 ps. These medians follow whichever modes still carry the heat, so more scattering can raise them.", "By frequency, in steps of 100 cm⁻¹ from zero, the shares of the heat are 77, 4, 5, 2, 0, 2 and 5%, with 4% above 700. By branch, counted from the lowest at each wavevector, the first 6 carry 18, 25, 21, 4, 4 and 2%, and the other 54 together 25%.", "These are the 8 modes with the largest shares of the heat on this mesh of 315 wavevectors, each with its number of equivalent wavevectors, its frequency, speed and lifetime, and their joint share: branch 3 at q = (0, 0, 1/5), ×2, 31 cm⁻¹, 4.3 km/s, 4.3 ps, 4.1%; branch 2 at q = (1/7, 0, 0), ×2, 20 cm⁻¹, 3.5 km/s, 3.9 ps, 3.1%; branch 3 at q = (0, 1/9, 1/5), ×4, 38 cm⁻¹, 3.5 km/s, 2.6 ps, 3.0%; branch 2 at q = (0, 1/9, 0), ×2, 19 cm⁻¹, 2.5 km/s, 6.5 ps, 2.2%; branch 2 at q = (1/7, 1/9, 0), ×4, 28 cm⁻¹, 2.7 km/s, 2.7 ps, 2.0%; branch 3 at q = (0, 1/9, 0), ×2, 23 cm⁻¹, 2.9 km/s, 4.2 ps, 2.0%; branch 2 at q = (0, 0, 1/5), ×2, 17 cm⁻¹, 2.2 km/s, 6.6 ps, 1.7%; branch 3 at q = (1/7, 0, 0), ×2, 26 cm⁻¹, 3.1 km/s, 2.5 ps, 1.6%. The modes nearest Γ also stand for the longer waves that the mesh misses, so their shares, and those of the lowest frequencies, depend on the mesh. The four-phonon rates are sampled at random, so the lifetime and share of a mode that is scattered mostly that way can be far off.", "It would be 36% higher without four-phonon scattering, the same with one isotope of each element, and the same by relaxation times, which treat every collision as resisting the flow. Tunnelling between modes gives 58% of it, or 0.46 W/(m K), which is left out of the shares of the heat above. Our own correction for the longest sound waves, which phono3py's mesh samples poorly, gives 6% of the conductivity. In grains of 100 nm, whose walls scatter every phonon, it is 0.78 W/(m K), or 99% as much. Of the heat in those grains, tunnelling aside, half is carried below 45 cm⁻¹ and nine tenths below 542, and the lowest three branches carry 63%. Tunnelling isn't calculated again for the mean values without four-phonon scattering, with one isotope of each element and in grains, but is held at 0.46 W/(m K).", "By the fitted force constants, the lowest optical mode at Γ is 47 cm⁻¹, moving the atoms mostly along b, with 55% of its kinetic energy on F (34% on F3 and 19% on F1), 27% on V and 18% on O; and the lowest mode of the waves that double the cell, at q = (0, 0, 1/2), is 36 cm⁻¹, with 48% of its kinetic energy on F (19% on F3 and 18% on F1), 40% on V and 12% on O. Under 40 cm⁻¹ the fit can be off by tens of cm⁻¹, and can hide a weak instability.", "At 600 K its phonons are strongly damped. Heat then also shifts their frequencies, which is left out, and can change the value by a third or more. The widths and the four-phonon share may be too high, and the conductivity too low, since the crystal has stiff bonds, with phonons up to 1145 cm⁻¹, and where such bonds swing, as in a molecular ion, this method can overstate four-phonon scattering.", "A separate calculation of its harmonic spectrum, by frozen waves, found no imaginary mode at its own wavevectors."]}, "run_times": {"this_property": ["Drawing of randomly displaced supercells: 2 s on 4 vCPUs (Intel Xeon).", "r²SCAN+rVV10 single point, 74 runs: from 7 s (60 atoms, 2×2×2 k-mesh) to 23 s (100 atoms, 2×2×2 k-mesh) on 16 vCPUs (AMD EPYC), summing to 17 min.", "r²SCAN DFPT permittivity and Born charges with their ground state (20 atoms, 36 k-points, further k-points of its own for the field's response): 8 s on 16 vCPUs (AMD EPYC).", "phono3py and FourPhonon, phonon Boltzmann transport with three-phonon scattering and randomly sampled four-phonon processes, after a fit of force constants to given forces (20 atoms, 315 three-phonon q-points): 6.2 min on 16 vCPUs (AMD EPYC).", "Together these used 6.2 vCPU-hours."]}}